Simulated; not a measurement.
{"formula": "Bi2GeO5", "space_group": "C2/c", "property": "electronic permittivity and Born charges", "method": {"name": "HSE06 perturbation theory, with the ions held, on the structure from r²SCAN", "program": "dft", "known_error": "In our tests of HSE06 on 19 crystals without moments, the electronic permittivity was typically 2% from the measured one, and at worst 35% too low."}, "notes": ["The indices and the reflectance, at normal incidence, hold well below the gap and above the vibrations, and the polarisability is by Clausius and Mossotti's relation. A single permittivity is a mean over directions, and the single index and the reflectance follow from the mean electronic permittivity. The principal indices are listed lowest first, and the birefringence is their spread.", "Tensors have x along a and y in the plane of a and b, and a Born tensor is that of the atom at its site's listed position, with a row for each direction of the field. An element's sites are numbered in the structure's order.", "The structure's stability wasn't tested in HSE06.", "The values leave out spin–orbit coupling.", "The remaining notes are on the crystal's structure and ground state.", "With spin–orbit coupling a gap in r²SCAN is usually too narrow, so it needn't be nearer the real one than the gap without."], "caution": "The crystal's structure or ground state is in some doubt; see the notes after the results.", "structure": {"cell": {"a": 15.097, "b": 7.027, "c": 11.242, "beta": 122.27}, "sites": [["Bi", "8f", 0.0461, 0.2442, 0.4911], ["Bi", "8f", 0.1431, 0.1114, 0.8463], ["Ge", "8f", 0.1825, 0.4088, 0.3141], ["O", "8f", 0.0239, 0.086, 0.9079], ["O", "8f", 0.0883, 0.5072, 0.1515], ["O", "8f", 0.1263, 0.2017, 0.3339], ["O", "8f", 0.1982, 0.1339, 0.6727], ["O", "8f", 0.2046, 0.4357, 0.9504]], "relaxed_in": "r²SCAN", "starting_structure": "a calculated one from the Alexandria database"}, "values": {"electronic_permittivity": 4.53, "refractive_index": 2.13, "principal_refractive_indices": [2.099, 2.127, 2.156], "birefringence": 0.057, "reflectance_below_the_gap": 0.13, "electronic_polarisability_Å3_per_formula_unit": 16.3, "electronic_permittivity_tensor": [[4.44, 0, -0.09], [0, 4.52, 0], [-0.09, 0, 4.61]], "born_charges_e": [{"site": "Bi1", "mean": 4.5, "tensor": [[3.81, -0.17, -0.33], [-0.3, 4.99, 0.09], [-0.27, 0.2, 4.69]]}, {"site": "Bi2", "mean": 4.47, "tensor": [[4.36, 0.66, 0.01], [0.65, 4.36, 0.37], [0.1, 0.24, 4.7]]}, {"site": "Ge", "mean": 3.78, "tensor": [[4.04, 0.33, 0.41], [0.08, 3.71, 0.03], [0.08, -0.01, 3.6]]}, {"site": "O1", "mean": -2.77, "tensor": [[-3.66, 0.52, 0.9], [0.52, -2.27, 0.11], [0.77, 0.43, -2.38]]}, {"site": "O2", "mean": -2.53, "tensor": [[-1.34, -0.35, -0.6], [-0.33, -3.07, 0.8], [-0.55, 0.42, -3.18]]}, {"site": "O3", "mean": -2.57, "tensor": [[-2.19, -0.53, 0.51], [-0.52, -3.66, 0.26], [0.51, 0.33, -1.85]]}, {"site": "O4", "mean": -2.45, "tensor": [[-3.57, 0.41, -0.15], [0.5, -1.32, 0.47], [-0.07, 0.41, -2.46]]}, {"site": "O5", "mean": -2.44, "tensor": [[-1.45, -0.23, -0.75], [-0.23, -2.74, 0.14], [-0.57, 0.35, -3.14]]}]}, "ground_state": {"method": "r²SCAN", "program": "dft", "energy_above_hull_meV_per_atom": 51, "magnetic_order": "none"}, "notes_on_the_results": {"notes": ["The remaining notes are on the crystal's structure and ground state.", "Another structure of this formula, one from the Materials Project in space group Cmc2_1, lies 43 meV per atom below the crystal.", "The ground state's band edges weren't searched for again with spin–orbit coupling, so its gap with that may be too wide.", "Without spin–orbit coupling, a wide gap in r²SCAN of an oxide of Bi is typically within about 10% of the measured edge of absorption."]}, "run_times": {"this_property": ["HSE06 single point (32 atoms, 9 k-points): 27 s on 16 vCPUs (Intel Xeon).", "HSE06 DFPT permittivity and Born charges with their ground state (32 atoms, 9 k-points, further k-points of its own for the field's response): 3.0 min on 32 vCPUs (Intel Xeon).", "Together these used 1.7 vCPU-hours."]}}